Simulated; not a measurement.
{"formula": "Y2MgRh5Ge2", "space_group": "P4/mbm", "property": "optical response and colour of a metal", "method": {"name": "r²SCAN", "program": "dft", "known_error": "In our tests on 21 metals, its reflectance near 633 nm missed the measured one by 4 percentage points in the median, but by 19 to 28 in copper, TiN and AuAl₂, and in an earlier test by 38 in VN."}, "notes": ["The spectrum is that of independent particles, without local fields or spin–orbit coupling. The free electrons' damping isn't calculated, but taken as 0.1 eV. The transitions between bands are smeared by 0.1 eV, and their lifetimes, which would smooth peaks and dips, are left out.", "A reflectance is a flat surface's at normal incidence, and the colour is that of its mirror reflection in daylight. They and ε are means over polarisations. The film is free-standing and has that mean ε, and the sunlight is AM1.5G. The sphere is far smaller than the wavelength, and a value for a range is a mean over photon energy.", "The lowest plasmon is taken as the first energy at which ε₁ rises through zero with an ε₂ under 2, or under 5 if that zero is sharp. The strongest peak of energy loss can lie far higher. Over 8 eV ε₁ often grazes zero, so the plasmon can be many eV wide, and another zero could have counted. Its energy hasn't been tested against measurement."], "values": {"unscreened_plasma_energy_of_free_electrons_eV": 3.44, "least_unscreened_plasma_energy_over_polarisations_eV": 2.04, "polarisation_of_plasmon_and_onset": "along c", "lowest_plasmon_eV": 12.97, "interband_onset_eV": null, "reflectance_percent": {"450 nm": 40, "550 nm": 54, "633 nm": 59, "650 nm": 59}, "permittivity_at_633_nm": {"ε1": -3.1, "ε2": 17}, "interband_ε2": {"0.5 eV": 64, "0.75 eV": 45, "1 eV": 35, "1.25 eV": 27, "1.5 eV": 25, "2 eV": 16, "3 eV": 9.5, "5 eV": 8.4}, "plasmonic_quality_−ε1/ε2_at_633_nm": 0.18, "colour_CIELAB": {"L*": 79, "a*": 0, "b*": 14, "C*": 14}, "sunlight_absorbed_by_an_opaque_piece_percent": 43, "daylight_through_a_10_nm_film_percent": 32, "width_of_hyperbolic_range_eV": 0.0, "absorption_of_a_small_sphere_in_water_um2_per_um3": {"400 to 700 nm": 20, "700 to 1350 nm": 4.9}, "mean_interband_ε2_from_800_to_2500_nm": 37}, "structure": {"cell": {"a": 9.84, "c": 3.514}, "sites": [["Y", "4g", 0.1737, 0.6737, 0], ["Mg", "2a", 0, 0, 0], ["Rh", "2c", 0, 0.5, 0.5], ["Rh", "8j", 0.0681, 0.2123, 0.5], ["Ge", "4g", 0.3748, 0.8748, 0]], "relaxed_in": "r²SCAN", "starting_structure": "a calculated one from the Alexandria database"}, "ground_state": {"method": "r²SCAN", "program": "dft", "energy_above_hull_meV_per_atom": 36, "magnetic_order": "none"}, "notes_on_the_results": {"notes": ["The free electrons' plasma energy is 3.44 eV (2.0 across c and 5.2 along c). The plasmon is given for light polarised along c, where the crystal conducts best. That polarisation's ε₁ first rises through zero at 2.67 eV, but with an ε₂ of 7.4 that is too damped to count as a plasmon. The lowest zero that is sharp, or has little loss, is the plasmon at 12.97 eV.", "For light polarised along c, the ε₂ of the transitions between bands is already over 1 at 0.3 eV, the lowest energy that is looked at, so no onset is given. A clear window, in which it stays under 1 just above the plasmon, is looked for only where the plasmon lies under 5 eV.", "At 633 nm, by axis, ε is 1.7 + 20i across c and −13 + 11i along c. Depending on the polarisation, it reflects 53% across c and 72% along c, a contrast of 20 points by the unrounded values.", "The absorption of a small sphere of it in water has no strong, clear peak between 0.5 and 5 eV, but rises to 59 μm² per μm³ by 5 eV. The sphere's plasmon needs ε₁ near −3.5 and a small ε₂.", "From 0.54 eV to 2.10 eV, ε₁ is negative for one polarisation and positive for another, and that is the widest of several such stretches. But to count as hyperbolic it has to be larger in size than ε₂ in both, and no such range is 0.05 eV wide. Within that stretch it comes nearest at 1.17 eV, where ε is 6.4 + 26i across c and −29 + 36i along c."]}, "run_times": {"this_property": ["r²SCAN single point with independent-particle optics (20 atoms, 192 k-points, 96-point k-mesh for the optics, 321 bands, k·p interpolation between the k-points): 7.6 min on 4 vCPUs (Intel Xeon)."]}}